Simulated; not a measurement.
{"formula": "Ba2Ga3Al", "space_group": "Fmmm", "property": "optical response and colour of a metal", "method": {"name": "r²SCAN", "program": "dft", "known_error": "In our tests on 21 metals, its reflectance near 633 nm missed the measured one by 4 percentage points in the median, but by 19 to 28 in copper, TiN and AuAl₂, and in an earlier test by 38 in VN."}, "notes": ["The spectrum is that of independent particles, without local fields or spin–orbit coupling. The free electrons' damping isn't calculated, but taken as 0.1 eV. The transitions between bands are smeared by 0.1 eV, and their lifetimes, which would smooth peaks and dips, are left out.", "A reflectance is a flat surface's at normal incidence, and the colour is that of its mirror reflection in daylight. They and ε are means over polarisations. The film is free-standing and has that mean ε, and the sunlight is AM1.5G. The sphere is far smaller than the wavelength, and a value for a range is a mean over photon energy. The dip is the lowest clear local minimum from 390 to 750 nm, and its place is only rough.", "The lowest plasmon is taken as the first energy at which ε₁ rises through zero with an ε₂ under 2, or under 5 if that zero is sharp. The strongest peak of energy loss can lie far higher."], "values": {"unscreened_plasma_energy_of_free_electrons_eV": 2.72, "least_unscreened_plasma_energy_over_polarisations_eV": 1.53, "polarisation_of_plasmon_and_onset": "along a", "lowest_plasmon_eV": 1.94, "interband_onset_eV": null, "width_of_clear_window_above_plasmon_eV": 0.0, "reflectance_percent": {"450 nm": 45, "550 nm": 31, "633 nm": 27, "650 nm": 34}, "permittivity_at_633_nm": {"ε1": 1.8, "ε2": 5.1}, "dip_in_reflectance": {"wavelength_nm": 610, "reflectance_percent": 23}, "interband_ε2": {"0.5 eV": 27, "0.75 eV": 22, "1 eV": 27, "1.25 eV": 24, "1.5 eV": 13, "2 eV": 4.8, "3 eV": 12, "5 eV": 7.8}, "colour_CIELAB": {"L*": 63, "a*": -2, "b*": -17, "C*": 17}, "sunlight_absorbed_by_an_opaque_piece_percent": 53, "daylight_through_a_10_nm_film_percent": 48, "width_of_hyperbolic_range_eV": 0.0, "absorption_of_a_small_sphere_in_water_um2_per_um3": {"400 to 700 nm": 15, "700 to 1350 nm": 7.1}, "mean_interband_ε2_from_800_to_2500_nm": 23}, "structure": {"cell": {"a": 8.879, "b": 10.338, "c": 15.399}, "sites": [["Ba", "8f", 0.25, 0.25, 0.25], ["Ba", "8h", 0, 0.2468, 0], ["Ga", "8i", 0, 0, 0.1658], ["Ga", "16n", 0.2486, 0, 0.0826], ["Al", "8i", 0, 0, 0.3336]], "relaxed_in": "r²SCAN", "starting_structure": "a calculated one from the Alexandria database"}, "ground_state": {"method": "r²SCAN", "program": "dft", "energy_above_hull_meV_per_atom": 13, "magnetic_order": "none"}, "notes_on_the_results": {"notes": ["The free electrons' plasma energy is 2.72 eV (3.2 along a, 1.5 along b and 3.1 along c). The plasmon is given for light polarised along a, where the crystal conducts best. That polarisation's ε₁ first rises through zero at 0.77 eV, but with an ε₂ of 31 that is too damped to count as a plasmon. The lowest zero that is sharp, or has little loss, is the plasmon at 1.94 eV. By axis, the lowest plasmons are: 1.94 eV (a zero at 0.77 eV is too damped) along a, none under 8 eV (a zero at 0.39 eV is too damped) along b and 1.94 eV (a zero at 0.78 eV is too damped) along c.", "Up to 8 eV, the mean ε₂ of the transitions between bands has local peaks of 30 at 1.1 eV and 15 at 2.7 eV. For light polarised along a, the ε₂ of the transitions between bands is already over 1 at 0.3 eV, the lowest energy that is looked at, so no onset is given. It is over 1 at the plasmon, so no clear window, in which it would stay under 1, opens there.", "At 633 nm, depending on the polarisation, it reflects 26% along a, 29% along b and 25% along c, a contrast of 4 points.", "Between 0.5 and 5 eV, a small sphere of it in water absorbs with its most prominent peak at 1.88 eV, where its cross-section for each volume is 29 μm² per μm³ and ε is −2.0 + 5.0i for the polarisation that absorbs most. By 5 eV that cross-section has risen further, to 78. The sphere's plasmon needs ε₁ near −3.5 and a small ε₂.", "From 2.73 eV to 4.98 eV, ε₁ is negative for one polarisation and positive for another, and that is the widest of several such stretches. But to count as hyperbolic it has to be larger in size than ε₂ in both, and no such range is 0.05 eV wide. Within that stretch it comes nearest at 3.80 eV, where ε is −4.5 + 7.1i along a, 7.6 + 9.5i along b and −4.5 + 7.5i along c."]}, "run_times": {"this_property": ["r²SCAN single point with independent-particle optics (12 atoms, 189 k-points, 179 bands, k·p interpolation between the k-points): 3.8 min on 4 vCPUs (AMD EPYC)."]}}